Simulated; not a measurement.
{"formula": "Ca2Ti3O8", "space_group": "C2/m", "property": "point defect", "of": {"defect": "Ca on Ti's site", "site": ["Ti", "4h", 0, 0.2662, 0.5]}, "method": {"name": "HSE06 supercell at one k-point, with the atoms held where r²SCAN left them after a search in PBEsol, and corrected for its size", "program": "VASP 6.6.1, with our DFT code for the band gap and the permittivities, and pydefect 0.10.1 for the correction", "known_error": "This sort of defect wasn't checked systematically, but donors' levels deeper than 0.1 eV were 0.3 eV from measured ones on average, and anion vacancies' 0.5 eV; it binds localised holes less deeply than our study in r²SCAN, by up to 2 eV in the widest gaps."}, "notes": ["Only the nearest neighbours are listed, so longer bonds may be left out.", "In such a compound of Ti, HSE06's gap may be too wide as well as too narrow, and the levels' depths err with it.", "The remaining notes are on the crystal's structure and ground state.", "In a wide-gap oxide of Ti, V, Nb, Ta, Mo or W, the gap in r²SCAN is typically 0 to 15% below the measured edge of absorption, by our tests."], "values": {"host_band_gap_eV": 4.42, "stable_charges": [0, -1, -2], "further_charges_may_be_stable": true, "transition_levels": [{"charges": "0/-1", "above_valence_band_eV": null, "below_conduction_band_eV": null}, {"charges": "-1/-2", "above_valence_band_eV": 0.95, "below_conduction_band_eV": 3.47}]}, "structure": {"cell": {"a": 11.134, "b": 6.07, "c": 5.05, "beta": 110.51}, "sites": [["Ca", "4i", 0.2747, 0, 0.8382], ["Ti", "2a", 0, 0, 0], ["Ti", "4h", 0, 0.2662, 0.5], ["O", "4i", 0.0994, 0, 0.4054], ["O", "4i", 0.3965, 0, 0.548], ["O", "8j", 0.1037, 0.2201, 0.8933]], "relaxed_in": "r²SCAN", "starting_structure": "a calculated one from the Materials Project"}, "ground_state": {"method": "r²SCAN", "program": "our DFT code", "energy_above_hull_meV_per_atom": 9, "magnetic_order": "none"}, "notes_on_the_results": {"notes": ["Charges from +2 to −2 were calculated, in a supercell of 78 atoms whose images lie 10.1 Å apart. There, at one mean-value k-point, away from Γ, VASP relaxed 15 defect structures with PBEsol, and then, with r²SCAN, the best at each charge that the defect held. A relaxation stops, often at its first step in the second functional, once it is predicted to gain under 4 meV more in the first or 8 meV in the second, and that gain is counted. One that runs out of steps may have up to 50 meV left. The size correction (after Kumagai and Oba) uses a static permittivity of 11 to 65 by axis. Of two sites it is on the one that is lowest at a charge of −2, by 0.60 eV in PBEsol. Its other charges were started only there, and on another site its levels may differ.", "VASP then ran HSE06 on two of the defect's structures and on the perfect cell, with the atoms held. Those are the states that were stable in r²SCAN or might become so, and the hybrid hasn't tested any other charge. The valence-band top is the perfect cell's highest level, moved by r²SCAN's step from its k-point to the true top, and the gap of 4.4 eV is HSE06's by our DFT code.", "As the Fermi level rises through the gap, the defect's charge goes from 0 to −1, then −2. (0/−1) isn't settled: at a charge of 0, a further hole may well be held like the one before it, but this method can't show by how much. (−1/−2) lies 0.95 eV above the valence-band top and 3.47 eV below the conduction-band bottom. It isn't known whether the defect can turn positive.", "Counting from the valence-band top, the study from r²SCAN's energies, in the same gap, has (0/−1) not settled; (−1/−2) at 1.17 eV. That study's energy at a charge of −1 isn't plain r²SCAN's, whose self-interaction tends to spread a carrier. The trapped hole's energy is taken from its orbital, as calculated in the same structure without that carrier.", "At a charge of −2, it has 6 O at 2.22 to 2.33 Å, where Ti had 6 O at 1.90 to 2.11 Å. At a charge of −1, with one unpaired electron and 88% of the atoms' spin on two O, it has 6 O at 2.20 to 2.32 Å, where Ti had 6 O at 1.90 to 2.11 Å.", "With self-interaction taken out, the study in r²SCAN traps a hole 1.17 eV from the valence-band top, at a charge of −1. Methods can differ by half an eV or more on such a carrier, even on one structure."]}, "run_times": {"this_property": ["Our DFT code, r²SCAN single point (13 atoms, 60 k-points): 7 s on 4 vCPUs (Intel Xeon 6975P-C).", "Our DFT code, HSE06 single point with band energies (13 atoms, 32 k-points, bands at 7 k-points): 51 s on 16 vCPUs (AMD EPYC).", "Our DFT code, r²SCAN single point with band energies (13 atoms, 135 k-points, bands at 4 k-points): 11 s on 4 vCPUs (AMD EPYC).", "Our DFT code, r²SCAN DFPT Γ-point phonons, permittivity and Born charges with their ground state (13 atoms, 60 k-points, further k-points of its own for the field's response): 38 s on 4 vCPUs (AMD EPYC 9R45).", "pydefect, finite-size charge corrections, 23 runs: 2 to 6 s each on 4 vCPUs (AMD EPYC), summing to 64 s.", "Its runs, timed or not, include those on the perfect crystal, and the semilocal search for the defect's structures."]}}